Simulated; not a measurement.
{"formula": "Mg2Si", "space_group": "Fm-3m", "property": "barrier to an ion's migration", "of": {"ion": "Si", "charge": -4, "mechanism": "vacancy", "path": "the easiest"}, "method": {"name": "r²SCAN in a supercell, on paths from nudged elastic bands in the learned potential PET-MAD", "program": "The DFT code, with UPET 0.3.1 and ASE 3.30 for the paths", "known_error": "Ions with a charge of over 2, whose supercells err more, weren't tested against measurements, but plain r²SCAN missed 15 measured barriers of other vacancies by 0.12 eV on average."}, "caution": "Some of these results are doubtful; see the notes after them.", "structure": {"cell": {"a": 6.338}, "sites": [["Mg", "8c", 0.25, 0.25, 0.25], ["Si", "4a", 0, 0, 0]], "relaxed_in": "r²SCAN", "starting_structure": "a measured one from the Crystallography Open Database"}, "values": {"barrier_eV": null}, "ground_state": {"method": "r²SCAN", "program": "dft", "energy_above_hull_meV_per_atom": 0, "magnetic_order": "none"}, "notes_on_the_results": {"notes": ["No barrier is given, since with the charge of Si as a simple ion, the vacancy's supercell has no gap left, so either that isn't its charge or the supercell is too small.", "The search ran in the learned potential PET-MAD, in a supercell of 48 atoms that repeats every 11.0 Å, with the crystal's lattice held. The vacancy is made by removing Si⁴⁻, against a uniform background charge. A real vacancy may take a lower charge than that.", "Energies are counted from the vacancy's lowest form, and the potential's values, with the same correction for the cell's size, are in brackets. Those come from structures that the potential relaxed and DFT didn't. The hop calculated in r²SCAN is one of 4.48 Å along ⟨110⟩, with its saddle at 3.43 eV (4.00).", "The potential's own energies, on structures that it relaxed and DFT didn't, give 4.00 eV. Taken as they stand, DFT's give a path in all three directions at 3.43 eV, which includes +0.01 eV for the cell's size, from structures that the potential relaxed and DFT didn't. That figure fails a check, so it may be far off, and doesn't count as a value.", "In the supercell the potential has 3.99 eV for the saddle that limits its own easiest path, and on the same structures, with no atom moved, a second potential, PET-OMat, has 3.32 eV.", "The remaining notes are on the crystal's structure and ground state.", "In r²SCAN, a gap as narrow as this crystal's is often half the real one, or less."]}, "run_times": {"this_property": ["The learned potential PET-MAD, relaxations and nudged elastic bands for a vacancy's hops (47 atoms, at least 1 path, minima and saddles relaxed again with 191 atoms): 75 s on 16 vCPUs (Intel Xeon).", "The learned potential PET-MAD, finite-difference Hessian to precondition DFT's steps, 2 runs (47 atoms): 30 to 33 s each on 4 vCPUs (Intel Xeon).", "r²SCAN single point, 2 runs (47 atoms, 2×2×2 k-mesh, charged cell): 29 to 43 s each on 4 vCPUs (Intel Xeon).", "r²SCAN single point, 7 runs (47 atoms, 2×2×2 k-mesh, charged cell): 23 to 31 s each on 16 vCPUs, summing to 3.1 min.", "Together these used 78 vCPU-minutes."]}}